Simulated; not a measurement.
{"formula": "FeNi12Ge3", "space_group": "P4/mmm", "property": "magnetocrystalline anisotropy and orbital moments", "method": {"name": "r²SCAN with spin–orbit coupling, in the projected form, by second variation, summed by tetrahedra", "program": "dft", "known_error": "On 20 ferromagnetic metals in our tests, given their measured structures and orders, it had the measured easy direction for 16 and the anisotropy constant within a factor of two for 10, but another order can reverse its sign. r²SCAN has no unique form for spins that can tilt. On 60 random magnets with small cells, in the DFT code but with smearing, older PAW data and coarser k-meshes, the spin–orbit part in its multicollinear form, which we trust less, differed from the projected form's by a median of 21%, and had the other sign for 6. In the projected form, second variation came within 10% of self-consistent runs for 56 of the 58 of those that had both."}, "notes": ["These values belong to the calculated collinear order, which may well not be the real one, and another order would have others.", "The anisotropy is for 0 K, and includes the dipolar energy. We haven't tested the orbital moments against measurements.", "An element's sites are numbered as they come in the structure.", "The remaining notes are on the crystal's structure and ground state.", "r²SCAN puts the magnetic metals Cr, Fe and Co too low in energy beside many of their compounds, so one that has been made can seem unstable, most of all where that element is among its competing phases.", "r²SCAN can give a metal moments that are too large, or that the real one lacks, and can choose the wrong order."], "caution": "The crystal's structure or ground state is in some doubt; see the notes after the results.", "structure": {"cell": {"a": 3.533, "c": 14.099}, "sites": [["Fe", "1a", 0, 0, 0], ["Ni", "1c", 0.5, 0.5, 0], ["Ni", "1d", 0.5, 0.5, 0.5], ["Ni", "2h", 0.5, 0.5, 0.2498], ["Ni", "4i", 0, 0.5, 0.1228], ["Ni", "4i", 0, 0.5, 0.3746], ["Ge", "1b", 0, 0, 0.5], ["Ge", "2g", 0, 0, 0.2494]], "relaxed_in": "r²SCAN", "starting_structure": "a calculated one from the Alexandria database"}, "values": {"anisotropy_constant_MJ_per_m3": -0.096, "anisotropy_energy_meV_per_magnetic_atom": -0.018, "easy_plane_at_right_angles_to": "c", "direction_is_clear_of_the_k_point_error": true, "field_that_turns_it_out_of_the_plane_T": 0.56, "spin_magnetisation_T": 0.43, "orbital_moments_μB": {"spins along c": {"Fe": 0.05, "Ni1": 0.042, "Ni2": 0.001, "Ni3": 0.006, "Ni4": 0.033, "Ni5": 0.002}, "spins along a": {"Fe": 0.048, "Ni1": 0.041, "Ni2": 0.004, "Ni3": 0.014, "Ni4": 0.032, "Ni5": 0.001}}}, "ground_state": {"method": "r²SCAN", "program": "dft", "energy_above_hull_meV_per_atom": 9, "magnetic_order": "ferromagnetic", "kind_of_order_is_decided_in_this_method": false}, "notes_on_the_results": {"notes": ["Spin–orbit coupling is added to the collinear state by second variation. In r²SCAN the spin moments within atomic spheres are Fe 3.25, Ni1 0.79, Ni2 0.07, Ni3 0.22, Ni4 0.60 μB. The magnetic atoms are taken to be those of Fe, Ni1 and Ni4.", "The spins lie in the plane at right angles to c. Along c they cost 0.0177 meV per magnetic atom more, so K = −0.096 MJ/m³, to within about 0.023 from the k-points and how they are summed.", "In meV per magnetic atom, the energy along a less that along c is made of +0.0024 from spin–orbit coupling in second variation with smearing, +0.0022 from removing the smearing and −0.0223 from the dipolar fields between the atoms (without a sample's shape). Half the change in each element's spin–orbit energy is Fe +0.0039, Ni −0.0028, Ge +0.0017. That splits what two elements cause together equally between them, and would add up to the first part if second order were exact. The shares leave out what removing the smearing adds, so they are at best a rough guide to which element causes the anisotropy.", "Orbital moments are means over a site's atoms, projected on orthogonalised (Löwdin) atomic orbitals, in second variation, and positive where parallel to the atom's spin.", "As a magnet it has no easy axis, and so no magnetic hardness.", "The dipolar part is summed over the spin density of the run without spin–orbit coupling. It leaves out each atom's field on itself, taking an atom to be all the points that lie nearest to it. With touching spheres as the atoms, it would be −0.0222 meV per magnetic atom, in place of −0.0223.", "In its projected form, r²SCAN sees the spin density only along the direction that is being tested, so a tilt of the spins away from that direction has no exchange field.", "The finest k-mesh has 2,904 points. The directions' energies are summed on it by tetrahedra, which have no smearing but converge more slowly with the k-mesh. The density, the spin and orbital moments and the elements' shares have a Gaussian smearing of 0.1 eV. The PAW data and the cutoff, of 561 eV, are the defaults of the DFT code.", "The remaining notes are on the crystal's structure and ground state.", "The magnetic order is undecided, since the lowest states are too close to rank with confidence."]}, "run_times": {"this_property": ["r²SCAN single point (16 atoms, 363 k-points, spin-polarised): 31 s on 8 vCPUs (Intel Xeon).", "NumPy and SciPy, dipolar sum over the spin density: 13 s on 8 vCPUs (Intel Xeon).", "r²SCAN single point with force-theorem magnetic anisotropy, continued from the converged state (16 atoms, 363 k-points, 2,904-point k-mesh for the non-self-consistent bands, spin-polarised): 7.9 min on 8 vCPUs (Intel Xeon).", "Together these used 69 vCPU-minutes."]}}